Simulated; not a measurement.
{"formula": "ZnGeO3", "space_group": "R-3", "property": "point defect", "of": {"defect": "Sb on Ge's site"}, "method": {"name": "r²SCAN supercell at one k-point, searched from several starting structures in PBEsol, corrected for its size, and set against HSE06's band edges", "program": "VASP 6.6.1, with our DFT code for the band edges and the permittivity, and pydefect 0.10.1 for the correction", "known_error": "Twenty donors' levels were 0.15 eV from measured ones on average, but the seven deeper than 0.1 eV were 0.4 off and the worst 1.4; formation energies were 0.5 eV off for Schottky and Frenkel pairs, nearly all in halides, and a like calculation of neutral oxygen vacancies was 0.8 eV off."}, "notes": ["Charges from +1 to −1 were calculated, in a supercell of 80 atoms whose images lie 9.9 Å apart. There, at one mean-value k-point, away from Γ, VASP relaxed nine defect structures with PBEsol, and then, with r²SCAN, the best at each charge that the defect held. A relaxation stops, often at its first step in the second functional, once it is predicted to gain under 4 meV more in the first or 8 meV in the second, and that gain is counted. One that runs out of steps may have up to 50 meV left. The size correction (after Kumagai and Oba) uses a static permittivity of 11.9 to 18.6 by axis.", "The remaining notes are on the crystal's structure and ground state.", "The gap in r²SCAN is typically 20 to 30% too narrow, by our tests."], "caution": "Some of these results are doubtful; see the notes after them.", "values": {"host_band_gap_eV": 4.42, "stable_charges": [1, 0], "further_charges_may_be_stable": true, "transition_levels": [{"charges": "+1/0", "above_valence_band_eV": null, "below_conduction_band_eV": null}], "formation_energy_with_fermi_level_at_valence_band_top_eV": {"+1": -2.62, "0": null, "-1": 6.58}, "formation_energy_with_fermi_level_in_mid_gap_eV": -0.41, "growth_for_these_energies": {"favours_the_defect": "most", "chemical_potentials_from_elements_at_0_K_eV": {"Sb": -0.52, "Ge": -1.46}, "in_equilibrium_with": ["the phases into which the crystal would decompose, in its place", "solid Zn₂GeO₄ from Alexandria", "solid Sb₂O₃ from the Materials Project", "solid ZnSb₂O₆ from the Materials Project"]}, "unpaired_electrons": {"+1": 0, "0": 1}}, "structure": {"cell": {"a": 4.966, "c": 13.852}, "sites": [["Zn", "6c", 0, 0, 0.1326], ["Ge", "6c", 0, 0, 0.3437], ["O", "18f", 0.015, 0.3765, 0.9237]], "relaxed_in": "r²SCAN", "starting_structure": "a calculated one from the Materials Project"}, "ground_state": {"method": "r²SCAN", "program": "our DFT code", "energy_above_hull_meV_per_atom": 16, "magnetic_order": "none"}, "notes_on_the_results": {"notes": ["Aligned by the mean electrostatic potential, HSE06's valence-band top lies 0.91 eV below r²SCAN's, and its conduction-band bottom 0.33 eV above r²SCAN's, whose gap is 3.18 eV with the supercell's settings. Unless it is said below, a deep level stays put while those edges move, so its depth changes by that edge's shift.", "It isn't known whether the defect can turn negative.", "At a charge of +1, it has 6 O at 1.95 to 2.00 Å, where Ge had 6 O at 1.87 to 1.93 Å. At a charge of 0 the defect has the localised electron. 30% of its orbital is on one Sb, with 40% in all on three O nearby. The Sb's 6 bonds to O, of 1.95 to 2.00 Å, lengthen by 0.11 Å.", "These energies put the crystal 16 meV per atom above its competing phases of other formulas, which is within the functional's error, so it is taken as level with them, which narrows the chemical potentials' range or fixes them.", "These further numbers aren't settled. The distortion that traps the electron costs 1.48 eV, so that its light would peak at 2.81 eV.", "At a charge of 0 the electron is loosely trapped. In our tests such ones came out up to 1.1 eV deeper than in HSE06, so that charge's energy and levels aren't settled.", "These numbers aren't settled, and are only for information. With the Fermi level at the valence-band top, the formation energy came out at 1.67 eV at a charge of 0. A localised carrier's energy is from an orbital of the distorted cell without it, and moves with its band edge from r²SCAN to HSE06. Counted from the valence-band top, the runs put the level (+1/0) at 4.29 eV.", "O₂ is taken as no richer than at 1000 K and 1 bar, and all else is at 0 K. With the Fermi level less than 2.62 eV above the valence-band top its energy is below zero, so it would form until it had pushed the Fermi level back.", "Only the nearest neighbours are listed, so longer bonds may be left out. HSE06 often makes so wide a gap too narrow, by a few tenths of an eV or, in the widest, by over 2 eV, so levels may lie further from one edge or both than is given, and one just inside the true gap may be missed. The edges' error also passes into the formation energies of charged states, and of those with a shallow or localised carrier.", "The remaining notes are on the crystal's structure and ground state.", "Learned potentials relaxed some other structures of this formula and put them higher, and DFT didn't calculate them, so one may still be lower."]}, "run_times": {"this_property": ["Our DFT code, r²SCAN single point (10 atoms, 98 k-points): 5 s on 4 vCPUs (Intel Xeon 6975P-C).", "Our DFT code, HSE06 single point with band energies (10 atoms, 4×4×4 k-mesh, bands at 1 k-point): 23 s on 16 vCPUs (AMD EPYC).", "Our DFT code, r²SCAN single point with band energies (10 atoms, 6×6×6 k-mesh, bands at 4 k-points): 7 s on 4 vCPUs (Intel Xeon Platinum 8175M).", "Our DFT code, r²SCAN DFPT Γ-point phonons, permittivity and Born charges with their ground state (10 atoms, 98 k-points, further k-points of its own for the field's response): 24 s on 4 vCPUs (AMD EPYC).", "pydefect, finite-size charge corrections, 14 runs: 2 to 4 s each on 4 vCPUs (AMD EPYC), summing to 41 s.", "Its runs, timed or not, include those on the perfect crystal, and any on an element, but not those behind its hull of competing phases."]}}